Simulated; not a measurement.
{"formula": "Zr5Au4In", "space_group": "P4/mmm", "property": "Bader charges", "method": {"name": "r²SCAN, with Bader's analysis of the density", "program": "our DFT code", "known_error": "In our tests on over 100 crystals, our DFT code's and VASP's mean charges of an element differed by 0.01 e in the median, and by about 0.3 e at most, in perchlorates, where our DFT code's match a calculation with all the electrons."}, "notes": ["Sites are numbered by element in the order of the structure's list, and are given only where an element's atoms differ by 0.05 e or more.", "A Bader charge is not an oxidation state: in a salt it's usually smaller, and in an alloy it also counts how the atoms share the space.", "Our own script averages the atoms' charges, and gives any maximum of the density on a bond between two like atoms of a non-metal or metalloid to those atoms.", "Electrons between the atoms, as in an electride, count as an atom's unless the density has a maximum there.", "The values leave out spin–orbit coupling."], "caution": "The crystal's structure or ground state is in some doubt; see the notes after the results.", "values": {"mean_charges_e": {"Zr": 1.32, "Au": -1.43, "In": -0.89}, "charges_of_unlike_sites_e": {"Zr1": 1.44, "Zr2": 1.43, "Zr3": 1.16}, "mean_basin_volumes_Å3": {"Zr": 15.6, "Au": 24.3, "In": 25.3}}, "structure": {"cell": {"a": 3.12, "c": 20.6}, "sites": [["Zr", "1a", 0, 0, 0], ["Zr", "2g", 0, 0, 0.1962], ["Zr", "2g", 0, 0, 0.3914], ["Au", "2h", 0.5, 0.5, 0.0979], ["Au", "2h", 0.5, 0.5, 0.2942], ["In", "1d", 0.5, 0.5, 0.5]], "relaxed_in": "r²SCAN", "starting_structure": "a calculated one from the Alexandria database"}, "ground_state": {"method": "r²SCAN", "program": "our DFT code", "energy_above_hull_meV_per_atom": 57, "magnetic_order": "ferrimagnetic", "kind_of_order_is_decided_in_this_method": false}, "notes_on_the_results": {"notes": ["The remaining notes are on the crystal's structure and ground state.", "The magnetic order is undecided, since the lowest states are too close to rank with confidence. DFT often gives a metal weak moments that the real one lacks, so this one's may not be real."]}, "run_times": {"this_property": ["Our DFT code, r²SCAN single point with Bader charges (10 atoms, 484 k-points, spin-polarised): 3.5 min on 16 vCPUs (AMD EPYC)."]}}